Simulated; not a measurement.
{"formula": "Sc5ZrN6", "space_group": "C2/m", "property": "Bader charges", "method": {"name": "r²SCAN, with Bader's analysis of the density", "program": "our DFT code", "known_error": "In our tests on over 100 crystals, our DFT code's and VASP's mean charges of an element differed by 0.01 e in the median, and by about 0.3 e at most, in perchlorates, where our DFT code's match a calculation with all the electrons."}, "notes": ["A Bader charge is not an oxidation state: in a salt it's usually smaller, and in an alloy it also counts how the atoms share the space.", "Our own script averages the atoms' charges, and gives any maximum of the density on a bond between two like atoms of a non-metal or metalloid to those atoms.", "Electrons between the atoms, as in an electride, count as an atom's unless the density has a maximum there."], "structure": {"cell": {"a": 5.524, "b": 9.567, "c": 5.524, "beta": 109.47}, "sites": [["Sc", "2a", 0, 0, 0], ["Sc", "4g", 0, 0.3322, 0], ["Sc", "4h", 0, 0.1664, 0.5], ["Zr", "2d", 0, 0.5, 0.5], ["N", "4i", 0.2515, 0, 0.7485], ["N", "8j", 0.2487, 0.3343, 0.7491]], "relaxed_in": "r²SCAN", "starting_structure": "a calculated one from the Alexandria database"}, "values": {"mean_charges_e": {"Sc": 1.84, "Zr": 2.22, "N": -1.91}, "mean_basin_volumes_Å3": {"Sc": 8.8, "Zr": 10.8, "N": 13.8}}, "ground_state": {"method": "r²SCAN", "program": "our DFT code", "energy_above_hull_meV_per_atom": 0, "magnetic_order": "none"}, "run_times": {"this_property": ["Our DFT code, r²SCAN single point with Bader charges (12 atoms, 9×9×9 k-mesh): 11 s on 16 vCPUs (AMD EPYC)."]}}